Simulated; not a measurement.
{"formula": "Ca3La3Pd4", "space_group": "Amm2", "property": "Bader charges", "method": {"name": "r²SCAN, with Bader's analysis of the density", "program": "our DFT code", "known_error": "In our tests on over 100 crystals, our DFT code's and VASP's mean charges of an element differed by 0.01 e in the median, and by about 0.3 e at most, in perchlorates, where our DFT code's match a calculation with all the electrons."}, "notes": ["Sites are numbered by element in the order of the structure's list, and are given only where an element's atoms differ by 0.05 e or more.", "A Bader charge is not an oxidation state: in a salt it's usually smaller, and in an alloy it also counts how the atoms share the space.", "Our own script averages the atoms' charges, and gives any maximum of the density on a bond between two like atoms of a non-metal or metalloid to those atoms.", "Electrons between the atoms, as in an electride, count as an atom's unless the density has a maximum there."], "caution": "Some of these results are doubtful; see the notes after them.", "values": {"mean_charges_e": {"Ca": null, "La": 1.22, "Pd": -1.69}, "charges_of_unlike_sites_e": {"Pd1": -1.72, "Pd2": -1.64, "Pd3": -1.7}, "mean_basin_volumes_Å3": {"Ca": 17.4, "La": 26.0, "Pd": 33.1}, "electrons_outside_the_atoms_per_formula_unit": null}, "structure": {"cell": {"a": 4.169, "b": 11.223, "c": 11.461}, "sites": [["Ca", "2a", 0, 0, 0], ["Ca", "4e", 0.5, 0.2442, 0.0849], ["La", "2a", 0, 0, 0.6779], ["La", "4d", 0, 0.1625, 0.3363], ["Pd", "2b", 0.5, 0, 0.211], ["Pd", "2b", 0.5, 0, 0.4704], ["Pd", "4e", 0.5, 0.1323, 0.8319]], "relaxed_in": "r²SCAN", "starting_structure": "a calculated one from the Alexandria database"}, "ground_state": {"method": "r²SCAN", "program": "our DFT code", "energy_above_hull_meV_per_atom": 20, "magnetic_order": "none"}, "notes_on_the_results": {"notes": ["The density has maxima away from the nuclei, whose 0.37 electrons per formula unit belong to no atom.", "Some are so faint that a small change of the density could remove them. Ca has +1.15 e with them and about +1.03 without, so its charge is not settled.", "The basins leave out 2% of the cell, where the density is under 0.001 electrons per bohr³ or belongs to no atom."]}, "run_times": {"this_property": ["Our DFT code, r²SCAN single point with Bader charges (10 atoms, 324 k-points): 64 s on 4 vCPUs (AMD EPYC)."]}}